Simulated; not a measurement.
{"film": "amorphous ZnSnO₃", "guest": "Ir", "charge": "+3", "method": "Plane-wave PAW DFT in our DFT code, at Γ, in fixed periodic cells with one added atom of the guest. Many starts were proposed by a learned potential, and r²SCAN found every structure here, with a cutoff of 330 eV, coarse grids and a held total spin. Energies are single points at those structures, with a free spin and the program's search for lower electronic states, in r²SCAN, r²SCAN+rVV10 and PBEsol at 570 eV, and in HSE06 and DD-PBE0 at 510 eV. (The cutoffs are smooth, and the program's warnings quote their upper ends, 10% higher.) Another method may prefer another site, spin or path than r²SCAN's. DD-PBE0 is PBE0 with 1/ε∞ of exact exchange, here 0.24. A full shell with a wide gap was tested for a magnetic state only in r²SCAN. There is no spin–orbit coupling, and no thermal or zero-point term. A cell's highest filled and lowest empty Kohn–Sham levels are given where they lie at the guest, shifted for its images, which can put them outside the gap.", "cells": "The film is modelled by 6 periodic cells, with no surface, which were chosen from 8 for a low energy and a wide gap. First the learned potential PET-MAD-S 1.6 quenched them from the melt at a median rate of about 60 K/ps, with springs to keep hot anions from pairing. r²SCAN, in an earlier build of our DFT code, then aged each by keeping whichever of over 100 local disturbances lowered it, and r²SCAN+rVV10 relaxed it to zero stress. This record uses 2 of them.", "check_against_measurements": "This film and charge haven't been checked. In the method's main check, which it missed, singly charged ions' barriers in SiO₂ and As₂Se₃ were about a quarter too low. Six looser comparisons were from 56% too low to 31% too high, and four disputed or doubtful measurements were missed by factors of 2 to 9.", "known_errors": "Cells' barriers scatter by a median 21% of their mean. A missed chain leaves a barrier too high, and a missed site too low. Searched twice as hard from another seed, 11 barriers under 2.8 eV moved by a mean of 7% (37% at worst). Higher ones are usually too high: 11 moved by a mean of 12% (39% at worst), mostly downwards. The RPA, at r²SCAN's structures, differed from 113 full shells' barriers by a mean of 4%, and VASP's r²SCAN from 14 barriers by 1%. In cells four times as large, 9 barriers at charge +1 moved by a mean of 1.4%, and 3 other saddles weren't found again. Real films have rarer and deeper traps, and other defects, than a few small cells do.", "film_alone": {"atoms_in_a_cell": {"O": 63, "Sn": 21, "Zn": 21}, "density_g_per_cm3": 6.42, "r²SCAN_permittivity_at_Γ_as_a_median_of_three_cells": {"static": 15.03, "optical": 4.12}, "gap_at_Γ_eV": {"r²SCAN": 1.27, "r²SCAN+rVV10": 1.23, "PBEsol": 0.72, "HSE06": 2.41, "DD-PBE0": 3.04}}, "definitions": "A cell's barrier is the highest top on the lowest chain of hops found that takes the guest from its lowest site to a site at least 10 Å away, and counts from the lowest site. The search, in r²SCAN, pulled the guest from the low sites in many directions, ran elastic bands between some of them, converged the saddles that mattered, and relaxed to both sides of each. The other methods were run only at the first site and r²SCAN's one or two highest tops, so they can miss their own highest. It's that atom's own barrier, with no field and no other defect. The charge is the whole cell's, and the barrier has no correction for its images. The film's strain energy is that of its atoms as they stand, with the guest taken away, over the untouched film. Its lasting change compares the last site with the first, each emptied and relaxed. Two of the film's atoms count as bonded up to 0.33 Å over their covalent radii's sum, unless both are Si, Ge, B or P and they share two or more N, O or C neighbours. A bond is listed as broken or made only if their distance also changes by over 0.5 Å, and a metal's contacts with metals, Si or Ge aren't listed.", "this_charge's_mean_energy_over_the_stablest_at_mid-gap_eV": {"r²SCAN": 0.0, "HSE06": 0.0}, "mean_barrier_eV": {"r²SCAN+rVV10": 3.88, "PBEsol": 3.63, "HSE06": 4.19, "DD-PBE0": 4.18}, "methods_spread_percent_of_r²SCAN's": 14, "methods_agree_on_the_cells'_order": true, "rates": {"about": "log₁₀ of the rate a second of such a move, from each method's mean barrier, with an assumed prefactor of 10¹³ a second, no field, and the film and the charge unchanged. An error of 0.2 eV is 1.5 powers of ten at 400 °C.", "100 °C": {"r²SCAN": -39.5, "r²SCAN+rVV10": -39.4, "PBEsol": -36.0, "HSE06": -43.6, "DD-PBE0": -43.5, "r²SCAN's_slowest_and_fastest_cells": [-48.0, -31.1]}, "400 °C": {"r²SCAN": -16.1, "r²SCAN+rVV10": -16.0, "PBEsol": -14.2, "HSE06": -18.4, "DD-PBE0": -18.3, "r²SCAN's_slowest_and_fastest_cells": [-20.8, -11.4]}}, "by_cell": {"cell 1": {"search": "9 paths that a learned potential proposed, 356 pulls and 19 bands met 274 sites and 49 converged saddles, in 17,882 force calls, of which the last 2,499 gained little or nothing.", "barrier_eV": {"r²SCAN": 3.26, "r²SCAN+rVV10": 3.26, "PBEsol": 3.14, "HSE06": 3.4, "DD-PBE0": 3.4}, "r²SCAN": {"lowest_site": {"film's_bonds_changed": {"broken": {"Zn–O": 4, "Sn–O": 1}, "made": {"Zn–O": 4, "Sn–O": 1}}, "neighbours_Å": "O 1.90, O 2.01, O 2.06, O 2.09, O 2.13", "guest's_Bader_charge_e": 1.36, "cell's_moment_μB": 0, "highest_filled_level": {"over_the_film's_valence_edge_eV": 0.09, "share_on_the_guest": 0.56}, "film's_strain_energy_eV": 5.3, "atoms_within_3.6_Å_of_the_guest_xyz": "O -0.97 0.90 -1.37; O -0.33 0.17 1.97; O 1.22 1.60 -0.45; O -1.29 -1.55 0.53; O 1.24 -1.45 0.95; Zn -2.28 0.00 1.50; Sn -0.27 -2.05 2.28; Zn 2.13 -2.28 -0.51; O 2.94 -0.59 -1.17; O -1.21 2.68 1.53; Zn 0.27 1.78 -2.80; Sn 0.34 3.31 0.23; O -3.16 1.11 0.24; O 2.79 0.85 1.76; Zn -1.60 -0.14 -3.03; O -2.65 -1.23 -1.83; Sn 3.27 1.22 -0.17; O 0.66 -0.10 -3.50"}, "highest_top": {"distance_from_the_lowest_site_Å": 6.6, "film's_bonds_changed_since_then": {"broken": {"Sn–O": 2, "Zn–O": 4}, "made": {"Zn–O": 5, "Sn–O": 1}}, "neighbours_Å": "O 1.82, O 2.00, O 2.04, O 2.13, Sn 2.66", "guest's_Bader_charge_e": 1.25, "cell's_moment_μB": 0.0, "guest's_Hirshfeld_moment_μB": 0.05, "film's_strain_energy_eV": 5.22}, "hops": [{"top_is": "the highest point of a pull or a band, as no saddle converged", "neighbours_at_the_top_Å": "O 1.80, O 1.95, O 2.07, O 2.15, O 2.66", "neighbours_there_Å": "O 1.88, O 2.09, O 2.12, O 2.12, O 2.16, Zn 2.72", "guest_moves_Å": 2.2, "film's_largest_move_Å": 1.7, "lesser_sites_passed": 2}, {"neighbours_there_Å": "O 1.90, O 1.90, O 1.97, O 2.01, O 2.15, Zn 2.53", "guest_moves_Å": 2.8, "film's_largest_move_Å": 1.8, "lesser_sites_passed": 4}, {"top_is": "the highest point of a pull or a band, as no saddle converged", "neighbours_at_the_top_Å": "O 1.93, O 1.99, O 2.03, O 2.08, O 2.45", "neighbours_there_Å": "O 2.02, O 2.05, O 2.05, O 2.07, O 2.09, O 2.12", "guest_moves_Å": 1.9, "film's_largest_move_Å": 1.2, "lesser_sites_passed": 2}, {"neighbours_at_the_top_Å": "O 1.95, O 2.00, O 2.00, O 2.02, O 2.22, Sn 2.51", "neighbours_there_Å": "O 2.02, O 2.04, O 2.05, O 2.10, O 2.12, O 2.12", "guest_moves_Å": 3.9, "film's_largest_move_Å": 0.8, "lesser_sites_passed": 6}, {"neighbours_at_the_top_Å": "O 1.82, O 2.00, O 2.04, O 2.13, Sn 2.66", "neighbours_there_Å": "O 2.04, O 2.06, O 2.07, O 2.10, O 2.12, O 2.14, Zn 2.58", "guest_moves_Å": 4.2, "film's_largest_move_Å": 2.3, "lesser_sites_passed": 8}, {"neighbours_there_Å": "O 1.86, O 1.95, O 1.96, O 2.21, Sn 2.58", "guest_moves_Å": 2.4, "film's_largest_move_Å": 2.0, "lesser_sites_passed": 2}], "film's_bonds_changed_at_the_end": {"broken": {"Sn–O": 2, "Zn–O": 6}, "made": {"Sn–O": 2, "Zn–O": 6}}, "lasting_change_in_the_film_eV": -0.04}}, "cell 2": {"search": "5 paths that a learned potential proposed, 264 pulls and 14 bands met 279 sites and 23 converged saddles, in 18,222 force calls, of which the last 2,434 gained little or nothing.", "barrier_eV": {"r²SCAN+rVV10": 4.51, "PBEsol": 4.13, "HSE06": 4.97, "DD-PBE0": 4.96}, "r²SCAN": {"lowest_site": {"film's_bonds_changed": {"broken": {"Zn–O": 18, "Sn–O": 4}, "made": {"Sn–O": 5, "Zn–O": 20}}, "neighbours_Å": "O 1.99, O 1.99, O 2.03, O 2.04, O 2.09, O 2.19", "guest's_Bader_charge_e": 1.5, "cell's_moment_μB": 0.0, "guest's_Hirshfeld_moment_μB": 0.17, "highest_filled_level": {"over_the_film's_valence_edge_eV": 0.39, "share_on_the_guest": 0.46}, "film's_strain_energy_eV": 5.24}, "highest_top": {"distance_from_the_lowest_site_Å": 3.6, "film's_bonds_changed_since_then": {"broken": {"Sn–O": 3, "Zn–O": 17}, "made": {"Zn–O": 16, "Sn–O": 2}}, "neighbours_Å": "O 1.84, O 1.88, O 1.93, Zn 2.44, O 2.44, O 2.55", "guest's_Bader_charge_e": 1.32, "cell's_moment_μB": 0.0, "guest's_Hirshfeld_moment_μB": 0.12, "highest_filled_level": {"over_the_film's_valence_edge_eV": 0.25, "share_on_the_guest": 0.43}, "film's_strain_energy_eV": 8.09, "atoms_within_3.6_Å_of_the_guest_xyz": "O 1.31 -1.12 -0.63; O -1.46 -1.17 -0.17; O 0.36 1.80 0.58; Zn -2.10 0.66 -1.04; O -0.45 -0.18 -2.39; O -2.19 0.92 0.94; Sn 1.72 -2.11 1.20; Zn 0.30 -2.14 -2.14; O 2.19 -0.45 2.08; O -1.27 2.28 -2.02; O 1.42 2.30 -1.90; Sn 0.05 3.27 -0.83; Zn 0.49 2.39 2.49; Zn -3.29 -0.67 0.98"}, "hops": [{"top_eV": 4.23, "top_is": "the highest point of a pull or a band, as no saddle converged", "next_site_eV": 0.58, "neighbours_there_Å": "O 1.99, O 2.04, O 2.04, O 2.06, O 2.07, O 2.10", "guest_moves_Å": 3.7, "film's_largest_move_Å": 3.5, "lesser_sites_passed": 7}, {"top_eV": 2.75, "top_is": "the highest point of a pull or a band, as no saddle converged", "neighbours_at_the_top_Å": "O 2.03, O 2.06, O 2.07, O 2.08, O 2.09, O 2.15", "next_site_eV": 0.21, "neighbours_there_Å": "O 2.02, O 2.03, O 2.05, O 2.07, O 2.13, O 2.14, Zn 2.59", "guest_moves_Å": 0.1, "film's_largest_move_Å": 1.5}, {"top_is": "the highest point of a pull or a band, as no saddle converged", "neighbours_at_the_top_Å": "O 1.84, O 1.88, O 1.93, Zn 2.44, O 2.44, O 2.55", "next_site_eV": 0.86, "neighbours_there_Å": "O 1.96, O 2.00, O 2.02, O 2.03, O 2.08", "guest_moves_Å": 1.9, "film's_largest_move_Å": 2.0, "lesser_sites_passed": 2}, {"top_eV": 3.81, "top_is": "the highest point of a pull or a band, as no saddle converged", "neighbours_at_the_top_Å": "O 1.88, O 2.03, O 2.04, O 2.05, O 2.27, O 2.59, Zn 2.63", "next_site_eV": 0.47, "neighbours_there_Å": "O 1.99, O 2.01, O 2.02, O 2.12, O 2.16, O 2.21", "guest_moves_Å": 2.1, "film's_largest_move_Å": 1.7, "lesser_sites_passed": 1}, {"top_eV": 3.45, "neighbours_at_the_top_Å": "O 1.88, O 1.92, O 1.96, O 2.16, Zn 2.42", "next_site_eV": 0.13, "neighbours_there_Å": "O 2.01, O 2.04, O 2.06, O 2.07, O 2.09, O 2.09", "guest_moves_Å": 1.4, "film's_largest_move_Å": 1.4, "lesser_sites_passed": 2}, {"top_eV": 3.36, "neighbours_at_the_top_Å": "O 1.87, O 1.88, O 2.06, O 2.07", "next_site_eV": 0.68, "neighbours_there_Å": "O 1.99, O 2.00, O 2.02, O 2.04, O 2.09, O 2.09", "guest_moves_Å": 2.9, "film's_largest_move_Å": 1.1, "lesser_sites_passed": 2}], "film's_bonds_changed_at_the_end": {"broken": {"Sn–O": 5, "Zn–O": 19}, "made": {"Zn–O": 16, "Sn–O": 7}}, "lasting_change_in_the_film_eV": -0.66}}}, "doubts": ["Some of these results are doubtful; see the notes after them."], "notes_on_the_results": {"doubts": ["At the lowest site in cell 2, the state in PBEsol has opposite spins on different atoms, but the structure was found without spin.", "At the lowest site in cell 2, the program questions the state or energy in PBEsol (changed_orbitals).", "The highest top in cell 2 is the highest point of a pull or a band, as no saddle converged, so it's rough, and more often too high than too low."]}, "run_times": ["further relaxations at one charge, in r²SCAN at the searches' cutoff, in our DFT code, 2 runs (106 atoms): 100 to 111 s each on one H100.", "a stretch of the search for hops, in r²SCAN at the searches' cutoff, in our DFT code, 5 runs (106 atoms): 466 to 1,519 s each on one H100.", "searches for saddles and their ends with a learned potential, and not DFT, 4 runs (106 atoms): 704 to 918 s each on one shared H100.", "saddles from proposed paths, in r²SCAN at the searches' cutoff, in our DFT code, 2 runs (106 atoms): 246 to 256 s each on one H100.", "bands that could complete a lower chain, in r²SCAN at the searches' cutoff, in our DFT code (106 atoms): 79 s on one H100.", "single points in r²SCAN, with the search for lower states, in our DFT code, 8 runs (105 to 106 atoms): 63 to 1,441 s each on 8 vCPUs (AMD EPYC 9755, Intel Xeon 6975P-C).", "single points in r²SCAN, then r²SCAN+rVV10, then PBEsol, with the search for lower states, in our DFT code, 4 runs (106 atoms): 364 to 708 s each on 8 vCPUs (AMD EPYC 9755, Intel Xeon 6975P-C).", "single points in HSE06, then DD-PBE0, with the search for lower states, in our DFT code, 4 runs (106 atoms): 30 to 51 s each on one H100.", "relaxations of the film with the guest taken out, in r²SCAN at the searches' cutoff, in our DFT code, 2 runs (105 atoms): 332 to 637 s each on 4 vCPUs (AMD EPYC 9755)."]}